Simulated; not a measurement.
{"title": "Co-reactant's ligand exchange, on α-cristobalite SiO₂(101) with 4.9 single silanols per nm²: first WF₆ binds at O–H and loses F as HF; and in this step H₂Se replaces the grafted group's F with SeH, releasing HF", "sort": "co-reactant's ligand exchange", "process": "Steps of this sort occur in a co-reactant's half-cycle of atomic layer deposition. These molecules and this surface are one of many combinations that were calculated for comparison, and need not be a working process.", "equation": "O–WF₅* + H₂Se → O–WF₄(SeH)* + HF", "notation": "A star marks what is bound to the surface. The atoms before a grafted atom count the surface's hydrogens that its ligands have taken, and it may be bonded to more.", "surface": "α-cristobalite SiO₂(101) with 4.9 single silanols per nm², carrying the product of O–H* + WF₆ → O–WF₅* + HF. Its W atom is bonded to one O of the face's own", "molecules": ["WF₆, tungsten hexafluoride", "H₂Se, hydrogen selenide", "HF, hydrogen fluoride"], "series": [{"series": "on α-cristobalite SiO₂(101) with 4.9 single silanols per nm²: first WF₆ binds at O–H and loses F as HF; and in this step HY replaces the grafted group's F with Y, releasing HF", "what_changes": "the molecule HY", "here": "H₂Se"}], "method": {"slab": "The slab was cut from the bulk crystal, with two sheets of tetrahedra. Its lowest layers are held at the bulk's places, and their cut bonds are capped with H. Its top was annealed with the learned potential PET-MAD-S 1.6, and r²SCAN+rVV10 then chose among several forms. The cell has r²SCAN+rVV10's own lattice constants. For this record DFT relaxed all but the 40 held atoms of the slab's 117 (WSi₃₂H₁₅O₆₄F₅), in a periodic cell of 12.86 by 12.86 Å at 99° (1.63 nm²) that is 25 Å high. Any DFT that went into making the slab beforehand, as for its lattice constants, was done in our DFT code, another plane-wave PAW code.", "dft": "Plane-wave PAW DFT in VASP 6.6.1, with a cutoff of 500 eV, the Γ point alone, Gaussian smearing of 0.01 eV and a dipole correction. Each gas is one molecule in a box, at the same cutoff. The PAW datasets are VASP's F_GW_new, H_GW, O_GW_new, Se_GW, Si and W_sv_GW, whose projectors are applied in real space on slabs. Structures were converged on r²SCAN+rVV10's own forces, to 0.03 eV/Å unless a doubt says otherwise, by our optimiser, in which a learned potential only chooses the next point. Each energy is then a single point from a fresh start, with its total moment held at a whole number. Where a closed shell on a slab had orbitals that polarise easily, or a narrow gap, a start with opposed moments was tried too, and a triplet if that won, if the gap was narrow or, in r²SCAN+rVV10, if one atom had filled and empty levels close together. A molecule with a small gap was tried at other total moments. Other methods began from r²SCAN+rVV10's moments, and on a slab kept an open shell's total. The lowest state is given, and that search can miss a lower one. The values in HSE06-D3(BJ), rev-vdW-DF2 and RPBE are such single points on r²SCAN+rVV10's structures, and not those methods' own minima or saddles. RPBE has no dispersion term, so can put a state that dispersion binds, as it does a large adsorbed molecule, far too high. Short launches in RPBE start each run, seed its spins, and print the charges of r²SCAN+rVV10's orbitals, which they then hold still. Their energies and forces, of which VASP can warn, aren't used.", "search": "Paths were searched with the potential PET-MAD (PET-MAD-S 1.6, learned from r²SCAN without spin), with D3(BJ) added. From 8 choices of reacting atoms it relaxed 203 poses with the bonds half made, tried to climb from 32 of them to saddles, and drove the bonds from 20 other starts, and found 47 paths, repeats included. The choices were of these sorts: at the grafted W, with the molecule's hydrogen going straight to the F; at the grafted W, with the molecule's proton passed on by an OH bonded to one Si. A second learned potential made 192 further searches for saddles and relaxed 200 poses of the adsorbed gas. The path that is given began as the second potential's proposal. 8 of the lowest paths were then tried in DFT. The record gives one that runs downhill from the gas if there is one, and otherwise the lowest, preferring those without side reactions. Each saddle has a negative curvature in DFT, and was followed down on both sides. A lower path, or another reaction altogether, may exist. Any barrier between the gas and the path's start wasn't searched for in DFT.", "clusters": "A value “on a cluster” is the slab's in HSE06-D3(BJ), plus the named method's less HSE06-D3(BJ)'s on H7F5O2SeSiW, which is cut from each structure around the reacting atoms, with H on its 4 cut bonds. A gas is its own cluster. Those runs are PySCF's, all-electron and scalar-relativistic (X2C), with density fitting and no counterpoise correction. The functionals are in x2c-TZVPPall with added diffuse functions, and the VV10 and rVV10 terms are evaluated on densities that were converged without them. Whatever the cluster leaves out, such as most of a molecule's binding by dispersion, stays the hybrid's. As a test of the cut, the change from r²SCAN+rVV10 to HSE06-D3(BJ) in the barrier differs by 0.04 eV between cluster and slab, or 5% of that value. In six other cases, ωB97M-V's values on a cluster lay a mean 0.07 eV (6%) from its values on the whole slab in our DFT code, mostly binding more, and 0.19 eV (25%) for one adsorption.", "zero_point_terms": "They are harmonic, from the vibrations of 13 atoms at and around the reacting bonds, with all the others held. Each is for r²SCAN+rVV10's own states, and needn't suit a method whose value is between others. DFT's are from central differences of 0.03 Å, which soften the turning of an X–H, so that a free H₂'s or HF's reads up to about 200i cm⁻¹. "}, "known_errors": ["This sort of step missed our check against measurements. Against 4 measured apparent activation energies, of silanes with silica's OH and of water with Al–CH₃, with zero-point terms added, r²SCAN+rVV10 was off by 0.27 eV on average (31% of their mean size), and too low in 2. On the same structures the error was 0.26 eV (30%) in HSE06-D3(BJ), 0.28 eV (33%) in rev-vdW-DF2, 0.48 eV (56%) in RPBE. Of 5 differences over 0.3 eV between those cases, r²SCAN+rVV10 had the right sign in 3, and was off by 0.45 eV (55%) on average. One reference was measured in supercritical CO₂, and one is our slope through two measured rates. No barrier of a metal precursor, or on a nitride, was checked. As a rough test of energies, one molecule's ligand exchanges in r²SCAN+rVV10 released this share of a whole cycle's measured heat, which includes the film's condensation: 72% for Al₂O₃. These checks, and any counts of repeated searches, are from calculations in our DFT code, another code. On our DFT code's structures for 81 cases, VASP's barriers and energies differed from that code's by a mean 0.016 eV in r²SCAN+rVV10 (1.4% of their mean size), by 0.009 eV or less in HSE06-D3(BJ) and RPBE (under 1%), and by 0.031 eV in rev-vdW-DF2 (3%). In the 38 quickest of 64 cases that were repeated whole, r²SCAN+rVV10's values differed by a median 0.013 eV (1%). But three of those searches ended with another path or site, and had values up to fourfold, or 1.5 eV, apart.", "In 97 random steps of this kind, searched with one potential, a second search with twice the tries found a path more than 0.1 eV lower, or one with no barrier, in 16, where barriers averaged 0.9 eV. Three slower ones hadn't ended, and neither search can find a mechanism that wasn't among its routes.", "In our DFT code, a finer k-mesh moved barriers and reaction energies by under 0.01 eV on average (under 1%), and by 0.17 eV at most.", "Energies are electronic ones, extrapolated to no smearing, with no zero-point, thermal or entropy terms and no spin–orbit coupling. They hold for this slab and coverage, and the slab's size wasn't varied for this case."], "doubts": ["Some of these results are doubtful; see the notes after them."], "reacting_bonds": {"site_and_mechanism": "at the grafted W, with the molecule's proton passed on by an OH bonded to one Si", "bonds_to_form": ["W112–Se118", "H119–O98", "H102–F115"], "bonds_to_break": ["Se118–H119", "O98–H102"], "bonds_free_to_break_or_stay": ["W112–F115"]}, "outcome": "One saddle was found on the path. The path's largest rise is from the adsorbed complex to the products apart.", "values": [{"quantity": "barrier", "definition": "The energy of the saddle less that of the adsorbed complex. The path itself starts 0.47 eV above the latter, and no barrier between those two was calculated.", "eV": {"r²SCAN+rVV10": 0.89, "HSE06-D3(BJ)": 1.01, "rev-vdW-DF2": 0.93, "RPBE": 1.27, "ωB97M-V on a cluster": 1.16}, "agreement": "The slab's 3 methods with dispersion span 0.12 eV, or 13% of r²SCAN+rVV10's value.", "zero_point_term_to_add_eV": {"r²SCAN+rVV10": 0.02}}, {"quantity": "saddle's energy from the gas", "definition": "The energy of the saddle less that of the reactants apart. It's negative where the saddle lies below the gas's level.", "eV": {"r²SCAN+rVV10": 0.48, "HSE06-D3(BJ)": 0.55, "rev-vdW-DF2": 0.53, "RPBE": 1.31, "ωB97M-V on a cluster": 0.74}, "agreement": "The slab's 3 methods with dispersion agree on the sign, and span 0.07 eV, or 15% of r²SCAN+rVV10's value. RPBE, without dispersion, has the same sign as r²SCAN+rVV10.", "zero_point_term_to_add_eV": {"r²SCAN+rVV10": 0.07}}, {"quantity": "reverse barrier", "definition": "The energy of the saddle less that of the path's end.", "eV": {"r²SCAN+rVV10": 0.37, "HSE06-D3(BJ)": 0.53, "rev-vdW-DF2": 0.43, "RPBE": 0.63, "ωB97M-V on a cluster": 0.5}, "agreement": "The slab's 3 methods with dispersion span 0.16 eV, or 43% of r²SCAN+rVV10's value.", "zero_point_term_to_add_eV": {"r²SCAN+rVV10": -0.06}}, {"quantity": "largest rise", "definition": "Each method's own largest rise from one state to a later one, between the reactants and the products, among the states that it calculated. In r²SCAN+rVV10 it's from the adsorbed complex to the products apart.", "eV": {"r²SCAN+rVV10": 1.08, "HSE06-D3(BJ)": 1.01, "rev-vdW-DF2": 0.96, "RPBE": 1.31, "ωB97M-V on a cluster": 1.16}, "agreement": "The slab's 3 methods with dispersion span 0.12 eV, or 11% of r²SCAN+rVV10's value.", "zero_point_term_to_add_eV": {"r²SCAN+rVV10": -0.02}}, {"quantity": "adsorption energy", "definition": "The energy of the adsorbed complex less that of the reactants apart. It's negative where the gas binds, before it reacts. Only places near the reacting sites were searched.", "eV": {"r²SCAN+rVV10": -0.41, "HSE06-D3(BJ)": -0.46, "rev-vdW-DF2": -0.39, "RPBE": 0.04, "ωB97M-V on a cluster": -0.42}, "agreement": "The slab's 3 methods with dispersion agree on the sign, and span 0.07 eV, or 17% of r²SCAN+rVV10's value. RPBE, without dispersion, has the opposite sign to r²SCAN+rVV10.", "zero_point_term_to_add_eV": {"r²SCAN+rVV10": 0.05}}, {"quantity": "reaction energy", "definition": "The energy of the products apart less that of the reactants apart. It's negative where the step releases energy. The surface after was relaxed from this path's end, and may not be in its lowest form.", "eV": {"r²SCAN+rVV10": 0.66, "HSE06-D3(BJ)": 0.48, "rev-vdW-DF2": 0.57, "RPBE": 0.78, "ωB97M-V on a cluster": 0.69}, "agreement": "The slab's 3 methods with dispersion agree on the sign, and span 0.18 eV, or 27% of r²SCAN+rVV10's value. RPBE, without dispersion, has the same sign as r²SCAN+rVV10.", "zero_point_term_to_add_eV": {"r²SCAN+rVV10": 0.03}}, {"quantity": "reaction energy to the lowest product found", "definition": "The same equation's energy, to the lowest product of a separate search over sites and conformers, which a learned potential proposed and DFT relaxed. No path to that product was calculated. This case's series take this value. Its route or site, before it relaxed: at the grafted W, with the molecule's hydrogen going straight to the F. In it W112 is bonded to O105, F114, F113, F117, F115 and Se118; Se118 is bonded to H120 and W112.", "eV": {"r²SCAN+rVV10": 0.49, "HSE06-D3(BJ)": 0.31, "rev-vdW-DF2": 0.39, "RPBE": 0.57}, "agreement": "The slab's 3 methods with dispersion agree on the sign, and span 0.18 eV, or 37% of r²SCAN+rVV10's value. RPBE, without dispersion, has the same sign as r²SCAN+rVV10."}, {"quantity": "reaction energy before anything leaves", "definition": "The energy of the path's end less that of the reactants apart.", "eV": {"r²SCAN+rVV10": 0.1, "HSE06-D3(BJ)": 0.02, "rev-vdW-DF2": 0.11, "RPBE": 0.68, "ωB97M-V on a cluster": 0.24}, "agreement": "The slab's 3 methods with dispersion agree on the sign, and span 0.09 eV. RPBE, without dispersion, has the same sign as r²SCAN+rVV10.", "zero_point_term_to_add_eV": {"r²SCAN+rVV10": 0.13}}, {"quantity": "desorption energy of what leaves", "definition": "The energy of the products apart less that of the path's end. It includes the surface's relaxation afterwards, and no barrier to it was searched for.", "eV": {"r²SCAN+rVV10": 0.56, "HSE06-D3(BJ)": 0.46, "rev-vdW-DF2": 0.47, "RPBE": 0.1, "ωB97M-V on a cluster": 0.45}, "agreement": "The slab's 3 methods with dispersion agree on the sign, and span 0.10 eV, or 18% of r²SCAN+rVV10's value. RPBE, without dispersion, has the same sign as r²SCAN+rVV10.", "zero_point_term_to_add_eV": {"r²SCAN+rVV10": -0.1}}], "rate_constants": {"about": "log₁₀ of rates in s⁻¹ over one saddle at one site, by harmonic transition-state theory. Each takes its method's energies, and r²SCAN+rVV10's quantum vibrations of the atoms that the zero-point terms cover, with those under 50 cm⁻¹ raised to that. The spread is that of the methods with dispersion. It isn't the whole error, since tunnelling, other paths, anharmonic motion and the other atoms' entropy are left out. None is given where a barrier is too low for the theory, or from a molecule that the method binds by under 3kT. They haven't been checked against measurements, and aren't rates of growth or etching.", "tables": [{"of": "From the gas over the saddle. It's for a free site and an ideal gas at 1 Torr, and holds while adsorbed molecules mostly desorb again. None is given where they would mostly fill the site. The products lie above this saddle, so the whole step can be far slower.", "rates": [{"celsius": 100, "log10_per_second": {"r²SCAN+rVV10": -7.0, "HSE06-D3(BJ)": -8.0, "rev-vdW-DF2": -7.8, "RPBE": -18.2, "ωB97M-V on a cluster": -10.5}, "spread_in_decades": 3.5}, {"celsius": 200, "log10_per_second": {"r²SCAN+rVV10": -5.6, "HSE06-D3(BJ)": -6.3, "rev-vdW-DF2": -6.2, "RPBE": -14.4, "ωB97M-V on a cluster": -8.4}, "spread_in_decades": 2.8}, {"celsius": 300, "log10_per_second": {"r²SCAN+rVV10": -4.6, "HSE06-D3(BJ)": -5.3, "rev-vdW-DF2": -5.1, "RPBE": -12.0, "ωB97M-V on a cluster": -6.9}, "spread_in_decades": 2.3}, {"celsius": 400, "log10_per_second": {"r²SCAN+rVV10": -4.0, "HSE06-D3(BJ)": -4.5, "rev-vdW-DF2": -4.4, "RPBE": -10.2, "ωB97M-V on a cluster": -5.9}, "spread_in_decades": 1.9}]}, {"of": "From the adsorbed complex over the saddle. The molecule can desorb instead, so this doesn't rank gases by how readily they react. The products lie above this saddle, so the whole step can be far slower.", "rates": [{"celsius": 100, "log10_per_second": {"r²SCAN+rVV10": -2.0, "HSE06-D3(BJ)": -3.6, "rev-vdW-DF2": -2.4, "RPBE": null, "ωB97M-V on a cluster": -5.6}, "spread_in_decades": 3.6}, {"celsius": 200, "log10_per_second": {"r²SCAN+rVV10": 0.4, "HSE06-D3(BJ)": -0.9, "rev-vdW-DF2": 0.0, "RPBE": null, "ωB97M-V on a cluster": -2.4}, "spread_in_decades": 2.8}, {"celsius": 300, "log10_per_second": {"r²SCAN+rVV10": 2.0, "HSE06-D3(BJ)": 0.9, "rev-vdW-DF2": 1.7, "RPBE": null, "ωB97M-V on a cluster": -0.4}, "spread_in_decades": 2.4}, {"celsius": 400, "log10_per_second": {"r²SCAN+rVV10": 3.0, "HSE06-D3(BJ)": 2.1, "rev-vdW-DF2": 2.8, "RPBE": null, "ωB97M-V on a cluster": 1.0}, "spread_in_decades": 2.0}]}, {"of": "Backwards from the path's end over the saddle. The molecule can desorb instead, so this doesn't rank gases by how readily they react.", "rates": [{"celsius": 100, "log10_per_second": {"r²SCAN+rVV10": 7.2, "HSE06-D3(BJ)": 5.2, "rev-vdW-DF2": 6.5, "RPBE": null, "ωB97M-V on a cluster": 5.5}, "spread_in_decades": 2.0}, {"celsius": 200, "log10_per_second": {"r²SCAN+rVV10": 8.0, "HSE06-D3(BJ)": 6.4, "rev-vdW-DF2": 7.4, "RPBE": null, "ωB97M-V on a cluster": 6.6}, "spread_in_decades": 1.6}, {"celsius": 300, "log10_per_second": {"r²SCAN+rVV10": 8.5, "HSE06-D3(BJ)": 7.2, "rev-vdW-DF2": 8.0, "RPBE": null, "ωB97M-V on a cluster": 7.4}, "spread_in_decades": 1.3}, {"celsius": 400, "log10_per_second": {"r²SCAN+rVV10": 8.8, "HSE06-D3(BJ)": 7.7, "rev-vdW-DF2": 8.4, "RPBE": null, "ωB97M-V on a cluster": 7.9}, "spread_in_decades": 1.1}]}]}, "notes": ["HSE06-D3(BJ)'s exact exchange is on VASP's coarser grid (PRECFOCK = Fast). "], "states": {"about": "All of these are r²SCAN+rVV10's, unless a key names another method. An atom's number is its place in the cell, and a bonded neighbour is any atom within about 1.3 times the sum of the covalent radii, which at a saddle can be a mere contact. Energies count from the surface before the step, with any arriving gas far away. An imaginary wavenumber is from DFT's curvature along a direction that the optimiser's model gave, so its size is roughly a lower limit. Stiff vibrations are the harmonic ones above 1300 cm⁻¹, of the atoms around the reacting bonds alone. A slab's gap and edges are those of the whole thin slab at its k-points, surface states and underside included, so they aren't the material's own. Where a molecule has no bound empty level, its LUMO is a state of its box. The dipole is the whole cell's, and is positive where its positive end is on top. Bader's charges are from VASP's smooth valence density, in basins that critic2 found, and in tests lay up to 0.23 e from those of our DFT code (about 6% of Si's, and 10% of H's). ", "in_order": [{"state": "the surface before the step", "is": "a minimum", "lengths_Å": {"H102–F115": 2.0, "O98–H102": 0.96, "W112–F115": 1.86}, "stiff_vibrations_per_cm": [3791], "bonded_neighbours_Å": {"O98": "H102 0.96, Si74 1.62", "H102": "O98 0.96", "W112": "O105 1.83, F114 1.84, F116 1.84, F113 1.85, F115 1.86, F117 1.87", "F115": "W112 1.86"}, "bader_charges_e": {"O98": -1.49, "H102": 0.69, "W112": 3.39, "F115": -0.61}, "gap_eV": {"r²SCAN+rVV10": 3.35, "HSE06-D3(BJ)": 4.51}, "band_edges_from_the_vacuum_eV": {"r²SCAN+rVV10": {"highest_filled": -8.51, "lowest_empty": -5.16}, "HSE06-D3(BJ)": {"highest_filled": -9.41, "lowest_empty": -4.9}}, "dipole_e_Å": -0.3}, {"state": "the arriving gas", "is": "a molecule of H₂Se", "lengths_Å": {"Se118–H119": 1.47}, "stiff_vibrations_per_cm": [2447, 2455], "bonded_neighbours_Å": {"Se118": "H120 1.47, H119 1.47", "H119": "Se118 1.47"}, "bader_charges_e": {"Se118": 0.15, "H119": -0.07}, "homo_lumo_gap_eV": {"r²SCAN+rVV10": 5.62, "HSE06-D3(BJ)": 5.87}}, {"state": "the adsorbed complex", "is": "a minimum off the path, the lowest that was found with the gas whole, which may lie at another site", "energy_eV": -0.41, "lengths_Å": {"Se118–H119": 1.47, "Se118–H102": 2.49, "H119–O88": 2.51}, "stiff_vibrations_per_cm": [2427, 2432, 3509], "bonded_neighbours_Å": {"O88": "Si84 1.62, Si64 1.62", "H102": "O98 0.98", "Se118": "H119 1.47, H120 1.47", "H119": "Se118 1.47"}, "bader_charges_e": {"O88": -1.62, "H102": 0.64, "Se118": 0.14, "H119": -0.04, "sum over the atoms from the gas": 0.06}, "gap_eV": {"r²SCAN+rVV10": 1.97, "HSE06-D3(BJ)": 2.72}, "dipole_e_Å": -0.4}, {"state": "the path's start", "is": "a minimum", "energy_eV": 0.05, "lengths_Å": {"W112–Se118": 2.87, "H119–O98": 2.13, "H102–F115": 1.7, "Se118–H119": 1.48, "O98–H102": 0.97, "W112–F115": 1.96}}, {"state": "the saddle", "is": "a saddle", "energy_eV": 0.48, "lengths_Å": {"W112–Se118": 2.68, "H119–O98": 1.08, "H102–F115": 1.26, "Se118–H119": 1.96, "O98–H102": 1.1, "W112–F115": 2.16}, "angles_deg": {"H119–Se118–W112": 97, "F115–W112–Se118": 75, "Se118–H119–O98": 153, "H102–O98–H119": 93, "O98–H102–F115": 165, "W112–F115–H102": 126}, "stiff_vibrations_per_cm": [1485, 1667, 2232, 2391], "bonded_neighbours_Å": {"O98": "H119 1.08, H102 1.10, Si74 1.67", "H102": "O98 1.10, F115 1.26", "W112": "F116 1.85, F113 1.86, F114 1.87, F117 1.88, F115 2.16, O105 1.87, Se118 2.68", "F115": "H102 1.26, W112 2.16", "Se118": "H120 1.47, W112 2.68", "H119": "O98 1.08"}, "bader_charges_e": {"O98": -1.45, "H102": 0.72, "W112": 3.15, "F115": -0.74, "Se118": -0.22, "H119": 0.57}, "gap_eV": {"r²SCAN+rVV10": 2.52, "HSE06-D3(BJ)": 3.36}, "dipole_e_Å": -0.71}, {"state": "the path's end", "is": "a minimum", "energy_eV": 0.1, "lengths_Å": {"W112–Se118": 2.53, "H119–O98": 0.98, "H102–F115": 0.97, "Se118–H119": 2.5, "O98–H102": 1.51, "W112–F115": 3.66}, "stiff_vibrations_per_cm": [2365, 3029, 3514], "bonded_neighbours_Å": {"O98": "H119 0.98, Si74 1.65", "H102": "F115 0.97", "W112": "F113 1.84, F114 1.85, F116 1.85, F117 1.87, O105 1.86, Se118 2.53", "F115": "H102 0.97", "Se118": "H120 1.47, W112 2.53", "H119": "O98 0.98"}, "bader_charges_e": {"O98": -1.45, "H102": 0.77, "W112": 3.11, "F115": -0.81, "Se118": -0.27, "H119": 0.64}, "gap_eV": {"r²SCAN+rVV10": 2.27, "HSE06-D3(BJ)": 3.05}, "dipole_e_Å": -0.49}, {"state": "the surface after the step", "is": "a minimum", "lengths_Å": {"W112–Se118": 2.52, "H119–O98": 0.97, "Se118–H119": 2.43}, "stiff_vibrations_per_cm": [2340, 3544], "bonded_neighbours_Å": {"O98": "H119 0.97, Si74 1.62", "W112": "F114 1.85, F113 1.85, F116 1.86, F117 1.87, O105 1.85, Se118 2.52", "Se118": "H120 1.48, W112 2.52", "H119": "O98 0.97"}, "bader_charges_e": {"O98": -1.47, "W112": 3.11, "Se118": -0.27, "H119": 0.64}, "gap_eV": {"r²SCAN+rVV10": 2.19, "HSE06-D3(BJ)": 2.97}, "band_edges_from_the_vacuum_eV": {"r²SCAN+rVV10": {"highest_filled": -7.37, "lowest_empty": -5.18}, "HSE06-D3(BJ)": {"highest_filled": -7.87, "lowest_empty": -4.9}}, "dipole_e_Å": -0.4}, {"state": "the leaving gas", "is": "a molecule of HF", "lengths_Å": {"H102–F115": 0.92}, "stiff_vibrations_per_cm": [4046], "bonded_neighbours_Å": {"H102": "F115 0.92", "F115": "H102 0.92"}, "bader_charges_e": {"H102": 0.75, "F115": -0.74}, "homo_lumo_gap_eV": {"r²SCAN+rVV10": 9.72, "HSE06-D3(BJ)": 10.72}}]}, "structures": {"about": "Positions in Å of the reacting groups and the atoms that hold them, with the vacuum along +z. The slab is periodic in its plane, so two bonded atoms may be printed a cell apart. The minima and saddles are r²SCAN+rVV10's.", "the path's start": "Si74 1.14 10.57 12.36; O98 0.99 11.12 13.87; H102 1.60 11.74 14.28; O105 4.95 11.76 14.28; W112 4.50 12.29 15.99; F113 3.72 12.52 17.66; F114 5.56 10.88 16.66; F115 2.64 12.49 15.39; F116 6.07 13.12 16.54; F117 4.32 14.07 15.41; Se118 3.15 9.77 16.22; H119 2.03 9.88 15.26; H120 3.99 9.08 15.21", "the saddle": "Si74 1.18 10.55 12.33; O98 1.24 11.05 13.92; H102 1.85 11.88 14.32; O105 4.90 11.65 14.22; W112 4.42 11.94 16.01; F113 3.27 12.41 17.39; F114 5.46 10.41 16.25; F115 2.61 12.59 15.01; F116 5.74 12.48 17.18; F117 4.59 13.75 15.54; Se118 2.75 9.85 16.16; H119 1.60 10.36 14.67; H120 3.59 8.96 15.35", "the path's end": "Si74 1.23 10.54 12.39; O98 1.38 11.03 13.96; H102 1.88 12.28 14.64; O105 4.93 11.76 14.29; W112 5.35 11.32 16.04; F113 4.23 12.48 16.92; F114 6.30 9.85 15.40; F115 2.24 13.02 15.15; F116 6.18 10.92 17.65; F117 6.65 12.66 15.93; Se118 3.38 9.78 16.39; H119 1.76 10.38 14.58; H120 3.94 8.70 15.56"}, "notes_on_the_results": {"doubts": ["The path's start lies 0.47 eV above the adsorbed complex. No path up to it was converged, so a higher saddle may lie there. Or a much easier way may start from that complex."]}, "run_times": ["search for the lowest product with the learned potential PET-MAD and D3(BJ), 2 runs (119 to 120 atoms): 419 to 458 s each on 16 vCPUs (AMD EPYC, Intel Xeon).", "first guesses at the step's saddles with the learned potential PET-MAD and D3(BJ), 2 runs (119 to 120 atoms): 480 to 653 s each on 16 vCPUs (AMD EPYC).", "relaxations with a learned potential, and not DFT, 3 runs (117 to 120 atoms): 29 to 47 s each on one shared H100.", "checks of the proposed structures with the learned potential PET-MAD and D3(BJ), 3 runs (119 to 120 atoms): 45 to 1,146 s each on 8 vCPUs (AMD EPYC, Intel Xeon).", "search for the step's paths with the learned potential PET-MAD and D3(BJ) (120 atoms): 4,227 s on 16 vCPUs (AMD EPYC).", "searches for saddles and their ends with a learned potential, and not DFT, 3 runs (120 atoms): 36 to 344 s each on one shared H100.", "single points of a molecule or a capped cluster in HSE06-D3(BJ), ωB97M-V, r²SCAN+rVV10, in a triple-zeta basis, in PySCF, 4 runs (2 to 15 atoms): 6 to 221 s each on 8 vCPUs (AMD EPYC, Intel Xeon).", "single points of a molecule or a capped cluster in HSE06-D3(BJ), ωB97M-V, r²SCAN+rVV10, in a triple-zeta basis, in PySCF, 3 runs (17 atoms): 198 to 213 s each on 16 vCPUs (Intel Xeon)."]}